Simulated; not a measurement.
{"formula": "MnFe3", "space_group": "P6_3/mmc", "property": "magnetocrystalline anisotropy and orbital moments", "method": {"name": "r²SCAN with spin–orbit coupling, in the projected form, by second variation, summed by tetrahedra, without the spins' canting", "program": "dft", "known_error": "On 20 ferromagnetic metals in our tests, given their measured structures and orders, it had the measured easy direction for 16 and the anisotropy constant within a factor of two for 10, but another order can reverse its sign. r²SCAN has no unique form for spins that can tilt. On 60 random magnets with small cells, in the DFT code but with smearing, older PAW data and coarser k-meshes, the spin–orbit part in its multicollinear form, which we trust less, differed from the projected form's by a median of 21%, and had the other sign for 6."}, "notes": ["The anisotropy field is 2K/M, the magnetic hardness is √(K/μ₀M²), and the bound on the energy product is for a coercivity as large as that field.", "The anisotropy is for 0 K, and includes the dipolar energy. We haven't tested the orbital moments against measurements.", "The remaining notes are on the crystal's structure and ground state.", "r²SCAN puts the magnetic metals Cr, Fe and Co too low in energy beside many of their compounds, so one that has been made can seem unstable, most of all where that element is among its competing phases.", "r²SCAN can give a metal moments that are too large, or that the real one lacks, and can choose the wrong order."], "caution": "Some of these results are doubtful; see the notes after them.", "structure": {"cell": {"a": 5.168, "c": 4.175}, "sites": [["Mn", "2c", "1/3", "2/3", 0.25], ["Fe", "6h", 0.8414, 0.6828, 0.25]], "relaxed_in": "r²SCAN", "starting_structure": "a calculated one from the Open Quantum Materials Database"}, "values": {"anisotropy_constant_MJ_per_m3": 0.47, "anisotropy_energy_meV_per_magnetic_atom": 0.036, "easy_axis": "c", "direction_is_clear_of_the_k_point_error": true, "anisotropy_field_T": 1.6, "magnetic_hardness_parameter": 1.06, "bound_on_the_energy_product_kJ_per_m3": 106, "spin_magnetisation_T": 0.73, "orbital_moments_μB": {"spins along c": {"Mn": 0.009, "Fe": 0.058}, "spins along a": {"Mn": 0.01, "Fe": 0.056}}}, "ground_state": {"method": "r²SCAN", "program": "dft", "energy_above_hull_meV_per_atom": 164, "magnetic_order": "ferrimagnetic"}, "notes_on_the_results": {"notes": ["In the calculated order, spins are parallel out to 2.52 Å, and opposed in all of the Fe–Mn pairs at 2.59 Å and in all at 2.61 Å. The real crystal's pattern can be another.", "Spin–orbit coupling is added to the collinear state by second variation. In r²SCAN the spin moments within atomic spheres are Mn −3.84, Fe 2.40 μB. The magnetic atoms are taken to be those of Mn and Fe.", "The easy axis is c. Spins at right angles to it, along a, cost 0.0356 meV per magnetic atom more, so K = 0.47 MJ/m³, to within about 0.15 from the k-points and how they are summed.", "In meV per magnetic atom, the energy along a less that along c is made of −0.0026 from spin–orbit coupling in second variation with smearing, +0.0232 from removing the smearing and +0.0150 from the dipolar fields between the atoms (without a sample's shape). Half the change in each element's spin–orbit energy is Mn −0.0195, Fe +0.0178. That splits what two elements cause together equally between them, and would add up to the first part if second order were exact. The shares leave out what removing the smearing adds, so they are at best a rough guide to which element causes the anisotropy.", "Orbital moments are means over a site's atoms, projected on orthogonalised (Löwdin) atomic orbitals, in second variation, and positive where parallel to the atom's spin.", "The elements' parts nearly cancel, so second variation may be far off a self-consistent result.", "The dipolar part is summed over the spin density of the run without spin–orbit coupling. It leaves out each atom's field on itself, taking an atom to be all the points that lie nearest to it.", "In its projected form, r²SCAN sees the spin density only along the direction that is being tested, so a tilt of the spins away from that direction has no exchange field. Symmetry lets the spins cant when they lie along some of these directions. The projected form leaves out the energy of that canting, which can exceed the whole anisotropy, and reverse its sign.", "The finest k-mesh has 11,907 points. The directions' energies are summed on it by tetrahedra, which have no smearing but converge more slowly with the k-mesh. The density, the spin and orbital moments and the elements' shares have a Gaussian smearing of 0.1 eV. The PAW data and the cutoff, of 561 eV, are the defaults of the DFT code.", "The remaining notes are on the crystal's structure and ground state.", "Another structure of this formula, one from the Materials Project in space group P4/mmm, lies 85 meV per atom below the crystal."]}, "run_times": {"this_property": ["r²SCAN single point (8 atoms, 441 k-points, spin-polarised): 23 s on 4 vCPUs (Intel Xeon).", "NumPy and SciPy, dipolar sum over the spin density: 6 s on 4 vCPUs (Intel Xeon).", "r²SCAN single point with force-theorem magnetic anisotropy, continued from the converged state, 2 runs (8 atoms, 441 k-points, spin-polarised): 4.8 min (3,528-point k-mesh for the non-self-consistent bands) and 9.2 min (11,907-point k-mesh for the non-self-consistent bands) on 4 vCPUs (Intel Xeon).", "Together these used 58 vCPU-minutes."]}}